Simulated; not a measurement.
{"material": "amorphous B₀.₉Al₀.₁O₁.₅ on Ge", "family": "amorphous insulators on silicon, germanium and other cubic channels", "design": {"channel": "Ge", "host": "B", "guest": "Al", "share": 0.1, "nitrogen": 0}, "what": "one periodic stack of amorphous B₀.₉Al₀.₁O₁.₅ and Ge(001), with two interfaces", "formula": "Al6B58Ge88O112", "method": "A stack is periodic, with two abrupt interfaces on Ge(001), and has no native oxide, interlayer, hydrogen or fixed charge. The insulator has just enough extra anions to take the electrons of the faces' cut bonds. The insulator was melted and quenched between the faces by the learned potential PET-MAD, with every mass set to 25 u, under restraints that keep the channel whole, its back bonds free of anions, the anions apart and the film unpolarised. Then r²SCAN relaxed it for up to about eight steps at one k-point, with the channel's inner planes held, and lined up the two sides by the potentials at their atoms. The insulator's edges are medians over 6 cells of the glass alone, which PET-MAD quenched and r²SCAN relaxed. They are from PBE0 with 1/ε∞ of exact exchange, in one snapshot of PET-MAD's zero-point and 300 K vibrations. The channel's edges are HSE06's at r²SCAN's lattice, with the valence edge raised as spin–orbit coupling raises r²SCAN's. The code is our DFT code, but for the channel's lattice and spin–orbit shift and the glass's ε∞, which are VASP's.", "check_against_measurements": {"summary": "This method failed its check, against internal photoemission from one group on 12 channels and photoemission from seven groups on silicon. Between channels, a change in the insulator's conduction edge over the channel's valence edge was 0.68 eV off (root mean square), where 0.5 was allowed and predicting no change gives 0.70. A change of insulator was 0.69 eV off for electrons, against 0.64, and 0.87 for holes, against 0.92. Without silica, both were about twice as far off as predicting no change. Against internal photoemission, the conduction edges of insulators other than silica lay 0.5 eV too low on silicon, on average, and 0.5 eV too high on germanium. Barriers for holes were 0.7 eV too high on average, and Al₂O₃'s and HfO₂'s on silicon 0.9 to 2.3 eV too high. Nine of the alloy channels weren't compared, SiGe among them. The channel's gap, which the barrier for electrons subtracts, is unchecked, as are the density, the permittivity and the bonds.", "properties": {}}, "caveats": ["The potential feels no long-range field, and it sets where the ions near the interface end up, and so the interface's dipole. Melting eight pairs again in r²SCAN moved their mean barriers by up to 0.7 eV, and the standard errors leave that out.", "A stack has a gap if r²SCAN gives it over 0.3 eV at its one k-point. The others are averaged in, and the mean is unsound if they are the majority.", "By our own rule, a cell is partly crystallised if its cations' strongest Bragg peak is over half a perfect crystal's. Glassy ones have 0.15 to 0.4 of it, and some lie between.", "The hybrid's gaps of these glasses can miss those of real films by about 2 eV either way. Silica's is 9.9 eV against a measured 8.9 (Afanas'ev and Stesmans, 2000)."], "this_stack": {"electron_barrier_ev": 5.056, "hole_barrier_ev": 4.359, "r2scan_gap_at_one_k_point_ev": 0.361}, "mean_of_all_stacks": {"electron_barrier_ev": 5.152, "hole_barrier_ev": 4.262, "percent_with_a_gap": 50.0}, "partly_crystallised": false, "strongest_bragg_peak_of_the_cations": 0.124, "mean_atom_of_the_channel_faces": {"bonds_to_insulator_anions": 2.0, "bonds_to_insulator_cations": 0.0, "bonds_along_the_face": 0.0, "share_with_under_four_bonds": 0.125}, "largest_force_left_ev_angstrom": 0.12, "quench_ps": 13.8, "structure_from_learned_potential": {"lattice_angstrom": [[11.361, 0.0, 0.0], [0.0, 11.361, 0.0], [0.0, 0.0, 35.634]], "sites_fractional": [["Ge", 0.0177, 0.0086, 0.3942], ["Ge", 0.2171, 0.2197, 0.4007], ["Ge", 0.0309, 0.523, 0.3944], ["Ge", 0.2237, 0.7343, 0.416], ["Ge", 0.5202, 0.0225, 0.3995], ["Ge", 0.7238, 0.2229, 0.3928], ["Ge", 0.4844, 0.4811, 0.3958], ["Ge", 0.7548, 0.7479, 0.3988], ["Ge", 0.1312, 0.3691, 0.358], ["Ge", 0.3706, 0.1237, 0.3611], ["Ge", 0.1384, 0.8637, 0.3611], ["Ge", 0.3658, 0.634, 0.3627], ["Ge", 0.6193, 0.3726, 0.3556], ["Ge", 0.8772, 0.1205, 0.3566], ["Ge", 0.6259, 0.8768, 0.3603], ["Ge", 0.8817, 0.6304, 0.3574], ["Ge", 0.9982, 0.2523, 0.3187], ["Ge", 0.252, 0.9963, 0.3203], ["Ge", 0.0062, 0.7541, 0.3188], ["Ge", 0.2549, 0.5024, 0.3197], ["Ge", 0.494, 0.2455, 0.3185], ["Ge", 0.7488, 0.9974, 0.3188], ["Ge", 0.4981, 0.7483, 0.321], ["Ge", 0.7522, 0.5003, 0.3194], ["Ge", 0.125, 0.125, 0.279], ["Ge", 0.375, 0.375, 0.279], ["Ge", 0.125, 0.625, 0.279], ["Ge", 0.375, 0.875, 0.279], ["Ge", 0.625, 0.125, 0.279], ["Ge", 0.875, 0.375, 0.279], ["Ge", 0.625, 0.625, 0.279], ["Ge", 0.875, 0.875, 0.279], ["Ge", 0.0, 0.0, 0.2391], ["Ge", 0.25, 0.25, 0.2391], ["Ge", 0.0, 0.5, 0.2391], ["Ge", 0.25, 0.75, 0.2391], ["Ge", 0.5, 0.0, 0.2391], ["Ge", 0.75, 0.25, 0.2391], ["Ge", 0.5, 0.5, 0.2391], ["Ge", 0.75, 0.75, 0.2391], ["Ge", 0.125, 0.375, 0.1993], ["Ge", 0.375, 0.125, 0.1993], ["Ge", 0.125, 0.875, 0.1993], ["Ge", 0.375, 0.625, 0.1993], ["Ge", 0.625, 0.375, 0.1993], ["Ge", 0.875, 0.125, 0.1993], ["Ge", 0.625, 0.875, 0.1993], ["Ge", 0.875, 0.625, 0.1993], ["Ge", 0.0, 0.25, 0.1594], ["Ge", 0.25, 0.0, 0.1594], ["Ge", 0.0, 0.75, 0.1594], ["Ge", 0.25, 0.5, 0.1594], ["Ge", 0.5, 0.25, 0.1594], ["Ge", 0.75, 0.0, 0.1594], ["Ge", 0.5, 0.75, 0.1594], ["Ge", 0.75, 0.5, 0.1594], ["Ge", 0.125, 0.125, 0.1196], ["Ge", 0.375, 0.375, 0.1196], ["Ge", 0.125, 0.625, 0.1196], ["Ge", 0.375, 0.875, 0.1196], ["Ge", 0.625, 0.125, 0.1196], ["Ge", 0.875, 0.375, 0.1196], ["Ge", 0.625, 0.625, 0.1196], ["Ge", 0.875, 0.875, 0.1196], ["Ge", 0.9974, 0.9985, 0.0785], ["Ge", 0.2537, 0.2506, 0.0786], ["Ge", 0.0056, 0.4953, 0.0801], ["Ge", 0.2465, 0.7544, 0.0791], ["Ge", 0.5001, 0.9997, 0.0799], ["Ge", 0.7503, 0.251, 0.0795], ["Ge", 0.4985, 0.5004, 0.0791], ["Ge", 0.7545, 0.7495, 0.0802], ["Ge", 0.1236, 0.368, 0.0375], ["Ge", 0.3787, 0.1238, 0.0395], ["Ge", 0.1227, 0.8775, 0.0378], ["Ge", 0.3711, 0.6266, 0.0406], ["Ge", 0.6319, 0.3817, 0.0407], ["Ge", 0.8799, 0.1339, 0.0387], ["Ge", 0.6291, 0.8767, 0.0418], ["Ge", 0.8827, 0.6239, 0.0433], ["Ge", 0.0031, 0.2459, 0.9947], ["Ge", 0.2242, 0.0299, 0.0004], ["Ge", 0.0193, 0.7236, 0.0004], ["Ge", 0.2308, 0.5184, 0.0008], ["Ge", 0.5117, 0.2517, 0.0023], ["Ge", 0.7504, 0.0059, 0.0018], ["Ge", 0.5109, 0.7428, 0.0051], ["Ge", 0.7849, 0.4814, 0.0034], ["O", 0.4024, 0.8865, 0.9124], ["B", 0.0386, 0.8951, 0.7203], ["B", 0.0332, 0.0366, 0.6395], ["O", 0.1377, 0.427, 0.6203], ["B", 0.609, 0.6282, 0.4999], ["O", 0.0927, 0.0962, 0.8869], ["O", 0.5598, 0.9361, 0.8279], ["Al", 0.8721, 0.2155, 0.6775], ["B", 0.2257, 0.3488, 0.6248], ["O", 0.651, 0.6738, 0.6006], ["O", 0.8918, 0.4653, 0.8405], ["B", 0.8892, 0.5225, 0.8073], ["B", 0.9119, 0.8533, 0.4509], ["B", 0.417, 0.7297, 0.4702], ["O", 0.3449, 0.4399, 0.4737], ["O", 0.2787, 0.9507, 0.5435], ["O", 0.8407, 0.9478, 0.5765], ["O", 0.7884, 0.373, 0.7403], ["O", 0.1079, 0.942, 0.843], ["B", 0.5325, 0.5559, 0.7217], ["B", 0.6813, 0.6347, 0.955], ["O", 0.2371, 0.5952, 0.8007], ["O", 0.6546, 0.3643, 0.6514], ["O", 0.5682, 0.6532, 0.741], ["O", 0.6762, 0.3143, 0.8494], ["O", 0.057, 0.611, 0.6091], ["B", 0.6916, 0.7241, 0.6336], ["B", 0.3763, 0.9015, 0.9492], ["B", 0.731, 0.9046, 0.57], ["O", 0.6758, 0.7569, 0.7877], ["B", 0.7109, 0.2153, 0.8683], ["O", 0.395, 0.834, 0.4883], ["O", 0.3833, 0.2413, 0.7733], ["O", 0.3081, 0.5899, 0.5168], ["O", 0.166, 0.5769, 0.666], ["B", 0.8324, 0.8087, 0.9587], ["O", 0.956, 0.3448, 0.8886], ["B", 0.2114, 0.1205, 0.8856], ["O", 0.569, 0.4689, 0.4381], ["B", 0.3199, 0.9211, 0.8858], ["O", 0.9795, 0.7164, 0.6606], ["O", 0.7598, 0.6659, 0.6572], ["O", 0.5135, 0.3053, 0.9178], ["B", 0.1556, 0.8332, 0.8513], ["O", 0.2975, 0.0383, 0.8812], ["O", 0.3251, 0.5553, 0.5823], ["B", 0.6436, 0.5609, 0.4431], ["O", 0.5748, 0.6991, 0.8567], ["O", 0.9133, 0.8668, 0.7156], ["B", 0.6012, 0.9284, 0.6248], ["B", 0.9147, 0.8906, 0.6007], ["O", 0.7742, 0.1301, 0.8509], ["O", 0.7887, 0.5199, 0.7868], ["O", 0.5164, 0.6698, 0.4795], ["O", 0.4138, 0.8498, 0.7895], ["B", 0.3339, 0.4367, 0.5753], ["O", 0.1058, 0.1191, 0.415], ["O", 0.1526, 0.8071, 0.5158], ["B", 0.3314, 0.4728, 0.5099], ["B", 0.4449, 0.1675, 0.796], ["B", 0.2276, 0.6398, 0.7664], ["O", 0.7104, 0.8041, 0.5508], ["B", 0.6009, 0.2295, 0.9294], ["O", 0.2209, 0.1446, 0.7396], ["B", 0.9023, 0.3885, 0.726], ["O", 0.6866, 0.1948, 0.9057], ["O", 0.9893, 0.4354, 0.7482], ["O", 0.7735, 0.8367, 0.8601], ["O", 0.1324, 0.6277, 0.9835], ["O", 0.4123, 0.3416, 0.9759], ["O", 0.9498, 0.6255, 0.7229], ["O", 0.4753, 0.3487, 0.6861], ["O", 0.1365, 0.5974, 0.7426], ["O", 0.8568, 0.9753, 0.8185], ["O", 0.6271, 0.1262, 0.4164], ["O", 0.5962, 0.6301, 0.9858], ["O", 0.7965, 0.1423, 0.7833], ["B", 0.8005, 0.0873, 0.7485], ["O", 0.5376, 0.2105, 0.8159], ["B", 0.4218, 0.9448, 0.4754], ["B", 0.0136, 0.3143, 0.9207], ["B", 0.6747, 0.259, 0.6324], ["O", 0.1658, 0.8381, 0.449], ["O", 0.8328, 0.9282, 0.9689], ["B", 0.6571, 0.7232, 0.7532], ["B", 0.3016, 0.2334, 0.745], ["O", 0.6616, 0.6285, 0.4117], ["O", 0.9819, 0.8217, 0.4802], ["B", 0.9919, 0.7003, 0.6229], ["O", 0.4118, 0.0539, 0.7986], ["Al", 0.1136, 0.5961, 0.8284], ["O", 0.4263, 0.5012, 0.7294], ["B", 0.1908, 0.0278, 0.7431], ["B", 0.1372, 0.162, 0.6477], ["O", 0.9562, 0.9551, 0.6308], ["O", 0.9567, 0.2515, 0.9474], ["O", 0.6001, 0.1835, 0.9659], ["B", 0.5782, 0.4064, 0.6765], ["B", 0.8035, 0.8788, 0.7325], ["O", 0.2105, 0.2507, 0.6472], ["B", 0.2474, 0.8367, 0.5376], ["O", 0.4593, 0.9531, 0.4388], ["B", 0.1026, 0.8235, 0.4818], ["B", 0.8546, 0.9192, 0.8538], ["O", 0.6043, 0.5109, 0.6945], ["O", 0.3746, 0.3766, 0.4103], ["O", 0.3526, 0.6875, 0.441], ["O", 0.2422, 0.2761, 0.4469], ["B", 0.4198, 0.3488, 0.9373], ["O", 0.9354, 0.9571, 0.8802], ["O", 0.5976, 0.2235, 0.6058], ["O", 0.4137, 0.0358, 0.4996], ["B", 0.4649, 0.948, 0.8061], ["B", 0.9852, 0.4306, 0.863], ["O", 0.9379, 0.775, 0.5973], ["B", 0.0121, 0.5557, 0.7516], ["O", 0.2674, 0.8317, 0.8669], ["O", 0.0953, 0.7347, 0.8462], ["O", 0.0119, 0.1486, 0.6574], ["Al", 0.8556, 0.7062, 0.6929], ["O", 0.928, 0.9545, 0.4306], ["B", 0.7395, 0.4191, 0.7718], ["B", 0.595, 0.6576, 0.8884], ["B", 0.2296, 0.3308, 0.911], ["B", 0.3085, 0.6333, 0.5532], ["B", 0.4008, 0.3937, 0.713], ["Al", 0.5248, 0.0964, 0.5978], ["O", 0.6111, 0.6104, 0.9198], ["O", 0.2696, 0.9431, 0.7517], ["O", 0.8363, 0.1341, 0.7167], ["B", 0.6165, 0.3013, 0.8161], ["B", 0.8744, 0.3705, 0.4371], ["O", 0.953, 0.4488, 0.436], ["O", 0.1237, 0.1348, 0.9851], ["O", 0.1261, 0.3563, 0.928], ["O", 0.9248, 0.3504, 0.6913], ["B", 0.1231, 0.5403, 0.6331], ["O", 0.0726, 0.0008, 0.7354], ["O", 0.3463, 0.3962, 0.5391], ["O", 0.114, 0.8167, 0.7078], ["O", 0.7423, 0.7714, 0.726], ["O", 0.2883, 0.7338, 0.7524], ["O", 0.6117, 0.6266, 0.538], ["O", 0.3023, 0.3284, 0.7214], ["O", 0.774, 0.1988, 0.641], ["O", 0.7548, 0.9714, 0.7482], ["O", 0.1254, 0.6118, 0.4213], ["B", 0.043, 0.999, 0.8699], ["O", 0.4395, 0.8466, 0.9764], ["Al", 0.0923, 0.6679, 0.6974], ["O", 0.7302, 0.7535, 0.9524], ["O", 0.9885, 0.5851, 0.7938], ["O", 0.4226, 0.0882, 0.5633], ["B", 0.6574, 0.7021, 0.5639], ["O", 0.7957, 0.292, 0.4359], ["O", 0.6377, 0.3703, 0.7855], ["B", 0.372, 0.0242, 0.5366], ["O", 0.6358, 0.9627, 0.5868], ["O", 0.3258, 0.4003, 0.9199], ["O", 0.9421, 0.7565, 0.9587], ["O", 0.2496, 0.2343, 0.8892], ["B", 0.3223, 0.8426, 0.7648], ["O", 0.8184, 0.7815, 0.4426], ["O", 0.6945, 0.5767, 0.4781], ["O", 0.5177, 0.9998, 0.6369], ["O", 0.297, 0.7497, 0.5597], ["B", 0.323, 0.3651, 0.4453], ["Al", 0.65, 0.8136, 0.8316], ["O", 0.6601, 0.8401, 0.6421], ["O", 0.8943, 0.3737, 0.0061], ["O", 0.0921, 0.4787, 0.8588], ["O", 0.7638, 0.5394, 0.9585], ["O", 0.3257, 0.3562, 0.6038], ["O", 0.2831, 0.9741, 0.9579], ["B", 0.8073, 0.0843, 0.8169], ["O", 0.1526, 0.0486, 0.6337]]}, "structure_after_r2scan": {"lattice_angstrom": [[11.361, 0.0, 0.0], [0.0, 11.361, 0.0], [0.0, 0.0, 35.634]], "sites_fractional": [["Ge", 0.0116, 0.0118, 0.3916], ["Ge", 0.2113, 0.2196, 0.3992], ["Ge", 0.0283, 0.5258, 0.3934], ["Ge", 0.2264, 0.7358, 0.413], ["Ge", 0.5184, 0.0243, 0.3974], ["Ge", 0.7213, 0.2241, 0.3922], ["Ge", 0.4788, 0.4833, 0.3958], ["Ge", 0.7537, 0.7492, 0.3977], ["Ge", 0.1286, 0.3714, 0.3577], ["Ge", 0.3675, 0.1255, 0.3608], ["Ge", 0.1348, 0.8664, 0.361], ["Ge", 0.3654, 0.635, 0.3626], ["Ge", 0.6169, 0.3753, 0.3568], ["Ge", 0.8734, 0.125, 0.3553], ["Ge", 0.6261, 0.8792, 0.3597], ["Ge", 0.8792, 0.6314, 0.3569], ["Ge", 0.9983, 0.254, 0.3177], ["Ge", 0.2507, 0.9963, 0.3195], ["Ge", 0.0058, 0.7543, 0.3181], ["Ge", 0.2552, 0.503, 0.3193], ["Ge", 0.4941, 0.2464, 0.3185], ["Ge", 0.7484, 0.9979, 0.3177], ["Ge", 0.4982, 0.748, 0.3205], ["Ge", 0.751, 0.4991, 0.3191], ["Ge", 0.125, 0.125, 0.279], ["Ge", 0.375, 0.375, 0.279], ["Ge", 0.125, 0.625, 0.279], ["Ge", 0.375, 0.875, 0.279], ["Ge", 0.625, 0.125, 0.279], ["Ge", 0.875, 0.375, 0.279], ["Ge", 0.625, 0.625, 0.279], ["Ge", 0.875, 0.875, 0.279], ["Ge", 0.0, 0.0, 0.2391], ["Ge", 0.25, 0.25, 0.2391], ["Ge", 0.0, 0.5, 0.2391], ["Ge", 0.25, 0.75, 0.2391], ["Ge", 0.5, 0.0, 0.2391], ["Ge", 0.75, 0.25, 0.2391], ["Ge", 0.5, 0.5, 0.2391], ["Ge", 0.75, 0.75, 0.2391], ["Ge", 0.125, 0.375, 0.1993], ["Ge", 0.375, 0.125, 0.1993], ["Ge", 0.125, 0.875, 0.1993], ["Ge", 0.375, 0.625, 0.1993], ["Ge", 0.625, 0.375, 0.1993], ["Ge", 0.875, 0.125, 0.1993], ["Ge", 0.625, 0.875, 0.1993], ["Ge", 0.875, 0.625, 0.1993], ["Ge", 0.0, 0.25, 0.1594], ["Ge", 0.25, 0.0, 0.1594], ["Ge", 0.0, 0.75, 0.1594], ["Ge", 0.25, 0.5, 0.1594], ["Ge", 0.5, 0.25, 0.1594], ["Ge", 0.75, 0.0, 0.1594], ["Ge", 0.5, 0.75, 0.1594], ["Ge", 0.75, 0.5, 0.1594], ["Ge", 0.125, 0.125, 0.1196], ["Ge", 0.375, 0.375, 0.1196], ["Ge", 0.125, 0.625, 0.1196], ["Ge", 0.375, 0.875, 0.1196], ["Ge", 0.625, 0.125, 0.1196], ["Ge", 0.875, 0.375, 0.1196], ["Ge", 0.625, 0.625, 0.1196], ["Ge", 0.875, 0.875, 0.1196], ["Ge", 0.9967, 0.998, 0.0788], ["Ge", 0.2538, 0.2505, 0.0789], ["Ge", 0.0045, 0.4963, 0.0803], ["Ge", 0.2455, 0.7554, 0.0792], ["Ge", 0.497, 0.0011, 0.0792], ["Ge", 0.7472, 0.2526, 0.0798], ["Ge", 0.5009, 0.4998, 0.0795], ["Ge", 0.7534, 0.7496, 0.0807], ["Ge", 0.112, 0.3557, 0.0383], ["Ge", 0.3761, 0.1265, 0.0376], ["Ge", 0.121, 0.8786, 0.037], ["Ge", 0.3739, 0.6266, 0.0414], ["Ge", 0.6316, 0.3824, 0.0393], ["Ge", 0.8754, 0.1343, 0.0396], ["Ge", 0.6177, 0.8666, 0.0416], ["Ge", 0.8795, 0.6235, 0.0431], ["Ge", 0.984, 0.2432, 0.9918], ["Ge", 0.2141, 0.0384, 0.001], ["Ge", 0.0193, 0.7204, 0.0012], ["Ge", 0.2203, 0.5159, 0.0097], ["Ge", 0.5033, 0.262, 0.0008], ["Ge", 0.7587, 0.9863, 0.0085], ["Ge", 0.4999, 0.7423, 0.0014], ["Ge", 0.7849, 0.4822, 0.0025], ["O", 0.3498, 0.8481, 0.9157], ["B", 0.9894, 0.8755, 0.7119], ["B", 0.0041, 0.0238, 0.6211], ["O", 0.0879, 0.4335, 0.6026], ["B", 0.5861, 0.6264, 0.5052], ["O", 0.0589, 0.0787, 0.8923], ["O", 0.4912, 0.9421, 0.8232], ["Al", 0.8401, 0.1796, 0.6738], ["B", 0.1695, 0.354, 0.6142], ["O", 0.5902, 0.6779, 0.6052], ["O", 0.8485, 0.4285, 0.8336], ["B", 0.8442, 0.4911, 0.8013], ["B", 0.9114, 0.8562, 0.4483], ["B", 0.4062, 0.7285, 0.4726], ["O", 0.3122, 0.4555, 0.4704], ["O", 0.3014, 0.9579, 0.546], ["O", 0.7713, 0.9496, 0.5813], ["O", 0.7586, 0.3413, 0.7329], ["O", 0.0562, 0.923, 0.8483], ["B", 0.4986, 0.5397, 0.7239], ["B", 0.6747, 0.637, 0.9523], ["O", 0.1834, 0.588, 0.794], ["O", 0.6477, 0.3618, 0.6546], ["O", 0.5245, 0.6323, 0.7468], ["O", 0.6078, 0.3175, 0.8395], ["O", 0.9815, 0.6064, 0.6009], ["B", 0.6006, 0.7469, 0.6372], ["B", 0.3461, 0.8932, 0.9509], ["B", 0.6584, 0.9154, 0.5742], ["O", 0.6179, 0.7449, 0.7946], ["B", 0.6615, 0.233, 0.8605], ["O", 0.3941, 0.8399, 0.4871], ["O", 0.3145, 0.2347, 0.7645], ["O", 0.2545, 0.5968, 0.5147], ["O", 0.0958, 0.5583, 0.6561], ["B", 0.8347, 0.7985, 0.9619], ["O", 0.9118, 0.3251, 0.8859], ["B", 0.1796, 0.0931, 0.8917], ["O", 0.5538, 0.4851, 0.4399], ["B", 0.2691, 0.8864, 0.8889], ["O", 0.8987, 0.6841, 0.6561], ["O", 0.6706, 0.7149, 0.665], ["O", 0.473, 0.3192, 0.9172], ["B", 0.1005, 0.8109, 0.853], ["O", 0.2564, 0.0048, 0.8832], ["O", 0.2941, 0.5605, 0.5793], ["B", 0.6284, 0.5773, 0.444], ["O", 0.5153, 0.7256, 0.8637], ["O", 0.8638, 0.8431, 0.7143], ["B", 0.504, 0.9496, 0.6223], ["B", 0.8541, 0.876, 0.596], ["O", 0.7314, 0.1501, 0.8444], ["O", 0.7443, 0.4866, 0.7803], ["O", 0.4763, 0.6549, 0.493], ["O", 0.347, 0.847, 0.7856], ["B", 0.2957, 0.4421, 0.5715], ["O", 0.1009, 0.119, 0.4135], ["O", 0.1532, 0.8497, 0.5136], ["B", 0.2904, 0.4835, 0.5065], ["B", 0.3753, 0.1639, 0.7885], ["B", 0.1726, 0.6332, 0.7598], ["O", 0.6316, 0.815, 0.5558], ["B", 0.5698, 0.2507, 0.9254], ["O", 0.1727, 0.1333, 0.7239], ["B", 0.8753, 0.3561, 0.721], ["O", 0.6494, 0.2227, 0.8989], ["O", 0.9547, 0.4145, 0.7432], ["O", 0.7084, 0.8668, 0.8615], ["O", 0.1337, 0.6216, 0.987], ["O", 0.3982, 0.3596, 0.9791], ["O", 0.8932, 0.6002, 0.7183], ["O", 0.4589, 0.3399, 0.6824], ["O", 0.0831, 0.588, 0.7359], ["O", 0.8212, 0.9847, 0.8203], ["O", 0.6249, 0.1268, 0.4154], ["O", 0.5687, 0.6314, 0.9759], ["O", 0.7685, 0.1355, 0.7775], ["B", 0.766, 0.0655, 0.7459], ["O", 0.4706, 0.208, 0.8068], ["B", 0.4127, 0.948, 0.4712], ["B", 0.9703, 0.2934, 0.9177], ["B", 0.6476, 0.2587, 0.6326], ["O", 0.1685, 0.8411, 0.4464], ["O", 0.8471, 0.9143, 0.9761], ["B", 0.6106, 0.7047, 0.7603], ["B", 0.2508, 0.223, 0.732], ["O", 0.6533, 0.637, 0.4115], ["O", 0.9841, 0.835, 0.4777], ["B", 0.9078, 0.6821, 0.6182], ["O", 0.3381, 0.052, 0.7938], ["Al", 0.0638, 0.5797, 0.8235], ["O", 0.3893, 0.4853, 0.7249], ["B", 0.1465, 0.0161, 0.7298], ["B", 0.0828, 0.1633, 0.6328], ["O", 0.9529, 0.924, 0.6121], ["O", 0.9193, 0.2308, 0.9462], ["O", 0.5838, 0.205, 0.9615], ["B", 0.5641, 0.3989, 0.6783], ["B", 0.7634, 0.8551, 0.7366], ["O", 0.1335, 0.2648, 0.638], ["B", 0.2487, 0.8544, 0.5367], ["O", 0.4588, 0.9473, 0.4356], ["B", 0.1049, 0.8407, 0.4791], ["B", 0.8027, 0.935, 0.8559], ["O", 0.5846, 0.4984, 0.7001], ["O", 0.3688, 0.3793, 0.4102], ["O", 0.3537, 0.6908, 0.4406], ["O", 0.2311, 0.2793, 0.445], ["B", 0.385, 0.3536, 0.9405], ["O", 0.8844, 0.9631, 0.8834], ["O", 0.5617, 0.2428, 0.6069], ["O", 0.3922, 0.0465, 0.4915], ["B", 0.3952, 0.9481, 0.8016], ["B", 0.9409, 0.4066, 0.8585], ["O", 0.8414, 0.7584, 0.5964], ["B", 0.9638, 0.5367, 0.7465], ["O", 0.209, 0.8002, 0.8709], ["O", 0.0405, 0.7168, 0.8421], ["O", 0.9728, 0.1134, 0.6482], ["Al", 0.7905, 0.6904, 0.6933], ["O", 0.9172, 0.9559, 0.4267], ["B", 0.7001, 0.3882, 0.7625], ["B", 0.574, 0.6761, 0.8888], ["B", 0.1927, 0.305, 0.9157], ["B", 0.2742, 0.6397, 0.5505], ["B", 0.3714, 0.3803, 0.7057], ["Al", 0.475, 0.1292, 0.5937], ["O", 0.6347, 0.622, 0.9125], ["O", 0.2307, 0.9364, 0.7381], ["O", 0.7966, 0.095, 0.7113], ["B", 0.5561, 0.2918, 0.8055], ["B", 0.8737, 0.3716, 0.4361], ["O", 0.9498, 0.4519, 0.435], ["O", 0.1127, 0.1422, 0.9842], ["O", 0.0818, 0.3364, 0.9243], ["O", 0.9077, 0.3063, 0.6886], ["B", 0.0563, 0.5339, 0.6216], ["O", 0.028, 0.982, 0.7254], ["O", 0.3078, 0.4044, 0.5351], ["O", 0.0565, 0.7968, 0.6953], ["O", 0.7045, 0.7458, 0.7356], ["O", 0.2306, 0.7286, 0.7455], ["O", 0.6073, 0.6148, 0.5426], ["O", 0.27, 0.3138, 0.7074], ["O", 0.7372, 0.182, 0.6383], ["O", 0.7205, 0.9509, 0.7522], ["O", 0.1242, 0.615, 0.419], ["B", 0.9988, 0.9886, 0.8745], ["O", 0.419, 0.8565, 0.9792], ["Al", 0.0275, 0.6457, 0.6896], ["O", 0.7269, 0.7546, 0.9568], ["O", 0.9389, 0.5624, 0.7889], ["O", 0.4055, 0.1356, 0.5512], ["B", 0.6084, 0.7023, 0.5686], ["O", 0.7964, 0.2921, 0.4351], ["O", 0.5927, 0.3408, 0.7724], ["B", 0.3641, 0.0478, 0.5299], ["O", 0.5689, 0.9854, 0.5883], ["O", 0.2769, 0.3844, 0.9275], ["O", 0.9402, 0.7397, 0.9588], ["O", 0.2279, 0.2013, 0.8997], ["B", 0.268, 0.8372, 0.7569], ["O", 0.824, 0.7763, 0.441], ["O", 0.6713, 0.6038, 0.4789], ["O", 0.4273, 0.0339, 0.6304], ["O", 0.2796, 0.7564, 0.5575], ["B", 0.3074, 0.3721, 0.4436], ["Al", 0.5878, 0.8299, 0.8332], ["O", 0.5357, 0.8504, 0.6403], ["O", 0.9069, 0.3886, 0.0001], ["O", 0.0441, 0.4623, 0.8543], ["O", 0.7509, 0.5388, 0.9586], ["O", 0.2798, 0.3588, 0.5995], ["O", 0.2642, 0.9788, 0.9581], ["B", 0.7723, 0.0916, 0.8135], ["O", 0.1084, 0.0711, 0.6086]]}, "definitions": "The barrier for holes is the channel's valence edge less the insulator's, and that for electrons is the insulator's conduction edge less the channel's. By our own rule, the glass's valence edge passes over one filled level for every 20 anions, which in oxides usually puts it 0.2 to 0.7 eV under the highest, and with nitrogen can put it further. Its conduction edge passes over up to as many empty levels that are spread over fewer than ten atoms.", "run_times": ["r²SCAN and HSE06 on the channel's crystal in our DFT code (8 atoms): 44 s on 16 vCPUs (Intel Xeon).", "melt, quench and vibrations of the glass with PET-MAD, 6 runs (130 atoms): 1,109 to 1,446 s each on 4 vCPUs (Intel Xeon).", "r²SCAN relaxation of the glass in our DFT code, 6 runs (130 atoms): 233 to 2,054 s each on 16 vCPUs (AMD EPYC, Intel Xeon).", "levels of the glass in our DFT code, once with HSE06 and twice with dielectric-dependent PBE0, 6 runs (130 atoms): 219 to 491 s each on 16 vCPUs (AMD EPYC, Intel Xeon).", "melt and quench of the insulator on the channel with PET-MAD, 10 runs (264 atoms): 1,497 to 3,263 s each on 16 vCPUs (AMD EPYC).", "r²SCAN relaxation of the stack in our DFT code, 10 runs (264 atoms): 320 to 585 s each on 16 vCPUs (AMD EPYC, Intel Xeon)."]}